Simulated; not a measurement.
{"formula": "Y4SbAs2", "space_group": "Cmcm", "property": "electric field gradients and quadrupole couplings", "method": {"name": "r²SCAN+rVV10", "program": "dft", "known_error": "These runs use the DFT code's usual PAW data, as the ground state did."}, "notes": ["The gradients are for atoms at rest. Vzz is the tensor's principal value of largest size. A coupling is the size of eQVzz/h, for the isotope's tabulated quadrupole moment Q (Stone, IAEA, INDC(NDS)-0833, 2021). A site's number counts its element's sites in the structure's order.", "Spin–orbit coupling is left out, which can move the gradients at and beside Sb. In our tests it moved some heavy elements' by next to nothing, and Bi's in Bi₂Se₃ by over half.", "The gradients are those of the magnetic state, whose order, uneven filling of the orbitals or slight distortion can give a site a gradient or an asymmetry that the structure's symmetry forbids. Where it makes a site's atoms differ, the largest is given. An NQR line leaves out the hyperfine field of that order, which would split it."], "caution": "Some of these results are doubtful; see the notes after them.", "structure": {"cell": {"a": 4.142, "b": 13.432, "c": 13.597}, "sites": [["Y", "4a", 0, 0, 0], ["Y", "4c", 0, 0.4429, 0.25], ["Y", "8f", 0, 0.2669, 0.6194], ["Sb", "4c", 0, 0.1083, 0.25], ["As", "8f", 0, 0.3656, 0.0606]], "relaxed_in": "r²SCAN+rVV10", "starting_structure": "a calculated one from the Alexandria database"}, "values": {"sites": {"Y1": {"Vzz_1e21_V_per_m2": 11.6, "asymmetry": 0.02}, "Y2": {"Vzz_1e21_V_per_m2": -4.45, "asymmetry": 0.22}, "Y3": {"Vzz_1e21_V_per_m2": -0.94, "asymmetry": 0.65}, "Sb": {"Vzz_1e21_V_per_m2": 11.7, "asymmetry": 0.89, "isotope": "121Sb", "quadrupole_coupling_size_MHz": 154, "highest_NQR_line_MHz": 41.5}, "As": {"Vzz_1e21_V_per_m2": -2.07, "asymmetry": 0.37, "Vzz_axis": "towards a neighbouring Y", "isotope": "75As", "quadrupole_coupling_size_MHz": 15.5, "highest_NQR_line_MHz": 7.94}}}, "ground_state": {"method": "r²SCAN+rVV10", "program": "dft", "energy_above_hull_meV_per_atom": 41, "magnetic_order": "antiferromagnetic"}, "notes_on_the_results": {"notes": ["By Löwdin's projections in the DFT code, As's p orbital along the axis of Vzz holds 1.35 electrons, and the two across it 1.34 each on average. These counts move charge from anions to cations, so they compare only between sites with like neighbours, and to about 0.03 electron. In our tests an imbalance of under 0.2 electron followed the gradient poorly.", "At Y1, Y2, Y3 and Sb, a coarser mesh of k-points may change the gradient by up to a quarter, or by 0.04 × 10²¹ V/m² where it is small.", "Where the asymmetry is near 1, Vzz's sign and axis say little.", "The remaining notes are on the crystal's structure and ground state.", "Only some starts reach its moments, and DFT often gives such a metal moments that the real one lacks, so this one's may not be real."]}, "run_times": {"this_property": ["r²SCAN+rVV10 single point with electric field gradients (28 atoms, 144 k-points, spin-polarised): 2.3 min on 16 vCPUs (Intel Xeon).", "r²SCAN+rVV10 single point with electric field gradients on a coarser k-mesh as a check (28 atoms, 90 k-points, spin-polarised): 1.8 min on 16 vCPUs (Intel Xeon).", "r²SCAN+rVV10 single point, 2 runs (28 atoms, 120 k-points, spin-polarised): 3.6 to 4.4 min each on 16 vCPUs (Intel Xeon).", "Together these used 3.2 vCPU-hours."]}}